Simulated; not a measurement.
{"formula": "Na2S4O6·2H2O", "space_group": "C2", "property": "spin–orbit splittings at the band edges", "method": {"name": "r²SCAN with spin–orbit coupling", "program": "dft", "known_error": "In our tests on 11 semiconductors with no atom heavier than tellurium, r²SCAN's split-off energies were typically 5% under the measured ones (in Carrier and Wei, arXiv:cond-mat/0403409), while its gaps are usually too narrow, and its spin splittings have had only one test against measurement (Sakano et al., arXiv:1205.3005)."}, "notes": ["The bands, and so the gap, were made self-consistent with spin–orbit coupling, with no atom moved.", "Coordinates of k are in the reciprocal axes of the conventional cell.", "The remaining notes are on the crystal's structure and ground state.", "The gap in r²SCAN is typically 20 to 30% too narrow, by our tests."], "values": {"r²SCAN_gap_without_the_coupling_eV": 3.99, "r²SCAN_gap_with_the_coupling_eV": 3.99, "valence_top_at": "zone-boundary point k = (0.5, 0.5, −0.5)", "conduction_bottom_at": "near k = (0.08, 0.42, −0.5)", "valence_spin_splitting_meV": 0, "valence_spin_splitting_coefficient_α_eV_Å": "under 0.05", "conduction_spin_splitting_meV": 1}, "structure": {"cell": {"a": 14.514, "b": 6.331, "c": 5.42, "beta": 105.7}, "sites": [["Na", "4c", 0.2278, 0, 0.4784], ["H", "4c", 0.086, 0.6464, 0.258], ["H", "4c", 0.0975, 0.6559, 0.5519], ["S", "4c", 0.0234, 0.085, 0.8414], ["S", "4c", 0.1343, 0.3193, 0.9168], ["O", "4c", 0.0892, 0.5271, 0.8836], ["O", "4c", 0.1245, 0.7058, 0.4171], ["O", "4c", 0.1813, 0.2672, 0.7183], ["O", "4c", 0.193, 0.2801, 0.1767]], "relaxed_in": "r²SCAN", "starting_structure": "a calculated one from the Materials Project"}, "ground_state": {"method": "r²SCAN", "program": "dft", "energy_above_hull_meV_per_atom": 40, "magnetic_order": "none"}, "notes_on_the_results": {"notes": ["Without the coupling, neither edge is a threefold level that lies clear of the other bands, so no split-off energy is given.", "Spins at the valence edge: the band's two branches lie within 1 meV of each other. Near the zone-boundary point k = (0.5, 0.5, −0.5) they have no splitting that is linear in k, or one with a coefficient under 0.05 eV Å. The fit gives about 0.009, which is too small to be resolved here.", "Spins at the conduction edge: the band's two branches lie 1.3 meV apart. The edge is a valley away from the k-points at which time reversal makes them meet, so it has no linear coefficient."]}, "run_times": {"this_property": ["r²SCAN+SOC single point with band energies (18 atoms, 48 k-points, with a search for the band edges over many further k-points): 40 s on 16 vCPUs (AMD EPYC)."]}}